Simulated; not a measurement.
{"material": "YIn₃ on Ge(111)", "family": "metallic compounds on silicon and germanium", "design": {"semiconductor": "Ge", "face": "(111)", "contact": "YIn3"}, "name": "YIn₃ on Ge(111)", "semiconductor": "Ge", "semiconductor_face": "(111)", "contact": "YIn3", "contact_structure": "relaxed from COD 1539399", "contact_space_group": "Pm-3m", "spin": "none, so any magnetic order is left out", "terminating_element": null, "segregated_element": null, "method": "Periodic cells of alternating semiconductor and contact, each with two interfaces and its own orientation of the contact, which takes the strain. The learned potential PET-MAD chose each cell's endings and arrangement. Our DFT code then relaxed all but the semiconductor's middle in r²SCAN (PAW, 480 eV). A barrier joins r²SCAN's Fermi level to the bulk's HSE06 band edges through the electrostatic potential in that middle, with spin–orbit coupling in the valence edge. It and the interface energy are means of the cell's two interfaces. The interface energy is against the bulk semiconductor and the strained contact, whose strain energy is the learned potential's, at the chemical potentials given, and against the pure element for any added atoms. A relaxation has settled once its forces are under 0.12 eV/Å and the next step promises under 0.03 eV, or once they are under 0.35 eV/Å and two steps have gained under 0.03 eV.", "check_against_measurements": {"summary": "This method failed its comparison with measurements on such contacts. Against published barriers of 12 compound contacts on Si and Ge, half of them sputtered nitrides and most with one reading, it was 0.30 eV off (root mean square). The difference between two contacts was 0.36 eV off, which is worse than the 0.26 eV of predicting none, and had the right sign in only 7 of 18 pairs that differ by 0.2 eV or more. Three of the nitrides, including the worst miss, had an amorphous layer at the interface, which the calculation lacks, but it fails without them too. SiGe and interface energies are unchecked. So these values are this method's, and aren't known to be a real contact's.", "properties": {}}, "known_limit": "In the comparison with measurements, six of the seven contacts on Ge whose electron barriers were calculated under 0.35 eV measure 0.49 to 0.60 eV. So a low calculated electron barrier on Ge, or a high one for holes, is probably not a real contact's.", "notes": ["every interface is clean and at 0 K; the search lets the outer 3 to 4 Å of each crystal mix, which for a reactive metal can take up most or all of the contact, as that may be only 11 Å thick", "the search is short and can miss the lowest arrangement, and the barriers have no image lowering or band bending", "the k-mesh is shifted to leave out the zone's centre, so states at a band's very edge aren't sampled; a negative barrier means that the Fermi level lies in the band, and its size is rough", "VASP supplied the band edges' small steps from the k-mesh to the true extrema, and the spin–orbit shift"], "electron_barrier_eV": 0.35, "hole_barrier_eV": 0.3, "hse06_band_gap_eV": 0.65, "interface_energy_J_per_m2": 0.32, "values_are": "means over the cells", "cells_without_a_result": 0, "barrier_standard_error_eV": 0.1, "barrier_standard_error_is": "from the 0.14 eV by which such a contact's cells usually scatter", "chemical_potentials_against_the_elements_eV": {"Ge": 0.0, "Y": -1.08, "In": -0.36}, "cells": [{"contact_face": "(100)", "contact_strains_percent": [6.5, 2.5], "area_angstrom2": 69.7, "formula": "Ge81In27Y14", "electron_barrier_eV": 0.3, "hole_barrier_eV": 0.35, "interface_energy_J_per_m2": 0.29, "k_mesh": [4, 4, 1], "largest_force_eV_per_angstrom": 0.078, "relaxation_settled": true, "thickest_mixed_layer_angstrom": 0.5, "contact_atoms": 41, "contact_atoms_over_3.6_angstrom_from_the_semiconductors": 26, "structure_from_the_learned_potential": {"lattice_angstrom": [[0.0, 6.951, 0.0], [-10.033, -3.476, 0.0], [-3.8, -0.255, 41.826]], "species": ["In", "In", "In", "In", "In", "In", "In", "In", "Y", "Y", "Y", "Y", "Ge", "Ge", "Ge", "Ge", "Ge", "Ge", "Ge", "Ge", "Ge", "Ge", "Ge", "Ge", "Ge", "Ge", "Ge", "Ge", "Ge", "Ge", "Ge", "Ge", "Ge", "Ge", "Ge", "Ge", "Ge", "Ge", "Ge", "Ge", "Ge", "Ge", "Ge", "Ge", "Ge", "Ge", "Ge", "Ge", "Ge", "Ge", "Ge", "Ge", "Ge", "Ge", "Ge", "Ge", "Ge", "Ge", "Ge", "Ge", "Ge", "Ge", "Ge", "Ge", "Ge", "Ge", "Ge", "Ge", "Ge", "Ge", "Ge", "Ge", "Ge", "Ge", "Ge", "Ge", "Ge", "Ge", "Ge", "Ge", "Ge", "Ge", "Ge", "Ge", "Ge", "Ge", "Ge", "Ge", "Ge", "Ge", "Ge", "Ge", "Y", "Y", "Y", "Y", "In", "Ge", "In", "In", "In", "In", "In", "In", "In", "In", "In", "Y", "Y", "Y", "In", "In", "In", "In", "In", "In", "In", "In", "In", "Y", "Y", "Y"], "cartesian_positions_angstrom": [[-2.968, 5.324, -16.577], [-2.991, 1.843, -16.577], [-6.373, -1.392, -16.478], [-9.623, -1.397, -16.465], [-6.371, 1.771, -16.379], [-9.629, 1.783, -16.372], [-4.721, 3.533, -14.528], [-1.233, 0.069, -14.508], [-7.972, 3.769, -14.372], [-4.391, 0.02, -14.25], [-1.583, 3.497, -14.246], [-8.013, 0.19, -13.952], [-6.109, -1.202, -12.085], [-9.917, -1.203, -12.079], [-3.986, 2.292, -12.073], [-2.006, 5.764, -12.071], [-8.019, 2.25, -11.896], [-4.038, -0.066, -11.131], [-1.953, 3.408, -11.125], [-5.998, 3.456, -11.114], [-10.032, 3.456, -11.106], [-8.011, -0.036, -10.922], [-4.014, -0.008, -8.651], [-1.992, 3.469, -8.648], [-6.009, 3.49, -8.644], [-10.033, -3.461, -8.639], [-8.02, -0.005, -8.505], [-4.005, 4.629, -7.802], [-2.005, 1.155, -7.801], [-5.996, 1.182, -7.789], [-0.012, 4.657, -7.788], [-8.02, -2.343, -7.774], [-8.027, -2.317, -5.325], [-4.013, 4.634, -5.325], [-6.02, 1.158, -5.325], [0.0, 4.634, -5.325], [-2.007, 1.158, -5.325], [-6.02, -1.158, -4.506], [-2.007, 5.793, -4.506], [-4.013, 2.317, -4.506], [-8.027, 2.317, -4.506], [0.0, 2.317, -4.506], [-6.02, -1.158, -2.048], [-2.007, 5.793, -2.048], [-4.013, 2.317, -2.048], [-8.027, 2.317, -2.048], [0.0, 2.317, -2.048], [-4.013, 0.0, -1.229], [0.0, 6.951, -1.229], [-2.007, 3.476, -1.229], [-6.02, 3.476, -1.229], [-8.027, 0.0, -1.229], [-4.013, 0.0, 1.229], [0.0, 6.951, 1.229], [-2.007, 3.476, 1.229], [-6.02, 3.476, 1.229], [-8.027, 0.0, 1.229], [-2.007, 1.158, 2.048], [-8.027, -2.317, 2.048], [0.0, 4.634, 2.048], [-4.013, 4.634, 2.048], [-6.02, 1.158, 2.048], [-2.007, 1.158, 4.506], [-8.027, -2.317, 4.506], [0.0, 4.634, 4.506], [-4.013, 4.634, 4.506], [-6.02, 1.158, 4.506], [0.0, 2.317, 5.325], [-6.02, -1.158, 5.325], [-8.027, 2.317, 5.325], [-2.007, 5.793, 5.325], [-4.013, 2.317, 5.325], [-2.015, 5.819, 7.773], [-4.034, 2.297, 7.785], [-10.02, -1.175, 7.79], [-6.028, -1.158, 7.798], [-8.03, 2.315, 7.805], [-2.013, 3.483, 8.51], [-4.028, -0.013, 8.628], [-10.037, 3.466, 8.632], [-6.019, 3.479, 8.639], [-8.033, 0.001, 8.662], [-2.009, 3.512, 10.93], [-4.02, 0.006, 11.089], [-0.01, 0.031, 11.095], [-5.972, 3.531, 11.111], [-8.058, 0.045, 11.15], [-2.037, 1.228, 11.91], [-6.006, 1.176, 12.069], [-0.102, 4.692, 12.055], [-8.028, -2.342, 12.084], [-3.924, 4.672, 12.086], [-1.939, 3.34, 13.965], [-8.265, 0.136, 14.205], [-5.603, 3.397, 14.235], [-1.409, -0.23, 14.339], [-5.064, -0.144, 14.459], [-8.486, 3.616, 14.464], [-3.446, 1.655, 16.312], [-0.107, 1.777, 16.377], [-3.411, 4.973, 16.398], [-0.136, 4.891, 16.514], [-6.905, -1.831, 16.531], [-6.814, 1.623, 16.606], [-8.494, 3.369, 18.667], [-5.06, -0.103, 18.61], [-1.79, 3.363, 18.732], [-8.458, -0.127, 18.777], [-5.108, 3.378, 18.694], [-1.754, -0.101, 18.62], [-6.781, 1.656, 20.909], [-3.429, 5.152, 20.888], [-0.124, 1.588, 20.907], [-0.115, 5.158, 20.914], [-6.761, -1.85, 20.902], [-3.448, 1.574, 20.887], [-8.498, 3.359, 23.18], [-5.064, -0.113, 23.181], [-1.771, 3.383, 23.056], [-8.452, -0.108, 23.062], [-5.094, 3.375, 23.073], [-1.769, -0.094, 23.178]]}, "structure_relaxed_in_r2scan": {"lattice_angstrom": [[0.0, 6.951, 0.0], [-10.033, -3.476, 0.0], [-3.799, -0.238, 41.848]], "species": ["In", "In", "In", "In", "In", "In", "In", "In", "Y", "Y", "Y", "Y", "Ge", "Ge", "Ge", "Ge", "Ge", "Ge", "Ge", "Ge", "Ge", "Ge", "Ge", "Ge", "Ge", "Ge", "Ge", "Ge", "Ge", "Ge", "Ge", "Ge", "Ge", "Ge", "Ge", "Ge", "Ge", "Ge", "Ge", "Ge", "Ge", "Ge", "Ge", "Ge", "Ge", "Ge", "Ge", "Ge", "Ge", "Ge", "Ge", "Ge", "Ge", "Ge", "Ge", "Ge", "Ge", "Ge", "Ge", "Ge", "Ge", "Ge", "Ge", "Ge", "Ge", "Ge", "Ge", "Ge", "Ge", "Ge", "Ge", "Ge", "Ge", "Ge", "Ge", "Ge", "Ge", "Ge", "Ge", "Ge", "Ge", "Ge", "Ge", "Ge", "Ge", "Ge", "Ge", "Ge", "Ge", "Ge", "Ge", "Ge", "Y", "Y", "Y", "Y", "In", "Ge", "In", "In", "In", "In", "In", "In", "In", "In", "In", "Y", "Y", "Y", "In", "In", "In", "In", "In", "In", "In", "In", "In", "Y", "Y", "Y"], "cartesian_positions_angstrom": [[-2.967, 5.336, -16.563], [-3.044, 1.884, -16.579], [-6.365, -1.371, -16.455], [-9.625, -1.388, -16.434], [-6.353, 1.808, -16.362], [-9.631, 1.8, -16.392], [-4.764, 3.596, -14.467], [-1.201, 0.091, -14.484], [-7.987, 3.819, -14.32], [-4.313, -0.015, -14.178], [-1.664, 3.46, -14.182], [-8.016, 0.244, -13.948], [-6.126, -1.2, -12.067], [-9.904, -1.2, -12.058], [-3.985, 2.274, -12.069], [-2.004, 5.753, -12.068], [-8.021, 2.266, -11.847], [-4.035, -0.084, -11.104], [-1.959, 3.395, -11.104], [-5.988, 3.448, -11.096], [-10.039, 3.45, -11.086], [-8.008, -0.031, -10.912], [-4.018, -0.014, -8.626], [-1.997, 3.466, -8.626], [-6.01, 3.489, -8.627], [-10.038, -3.461, -8.622], [-8.023, 0.002, -8.499], [-4.007, 4.621, -7.799], [-2.007, 1.147, -7.8], [-6.0, 1.173, -7.788], [-0.01, 4.649, -7.786], [-8.021, -2.342, -7.778], [-8.027, -2.317, -5.325], [-4.013, 4.634, -5.325], [-6.02, 1.158, -5.325], [0.0, 4.634, -5.325], [-2.007, 1.158, -5.325], [-6.02, -1.158, -4.506], [-2.007, 5.793, -4.506], [-4.013, 2.317, -4.506], [-8.027, 2.317, -4.506], [0.0, 2.317, -4.506], [-6.02, -1.158, -2.048], [-2.007, 5.793, -2.048], [-4.013, 2.317, -2.048], [-8.027, 2.317, -2.048], [0.0, 2.317, -2.048], [-4.013, 0.0, -1.229], [0.0, 6.951, -1.229], [-2.007, 3.476, -1.229], [-6.02, 3.476, -1.229], [-8.027, 0.0, -1.229], [-4.013, 0.0, 1.229], [0.0, 6.951, 1.229], [-2.007, 3.476, 1.229], [-6.02, 3.476, 1.229], [-8.027, 0.0, 1.229], [-2.007, 1.158, 2.048], [-8.027, -2.317, 2.048], [0.0, 4.634, 2.048], [-4.013, 4.634, 2.048], [-6.02, 1.158, 2.048], [-2.007, 1.158, 4.506], [-8.027, -2.317, 4.506], [0.0, 4.634, 4.506], [-4.013, 4.634, 4.506], [-6.02, 1.158, 4.506], [0.0, 2.317, 5.325], [-6.02, -1.158, 5.325], [-8.027, 2.317, 5.325], [-2.007, 5.793, 5.325], [-4.013, 2.317, 5.325], [-2.012, 5.816, 7.775], [-4.032, 2.301, 7.784], [-10.021, -1.172, 7.788], [-6.026, -1.153, 7.8], [-8.028, 2.319, 7.801], [-2.009, 3.474, 8.5], [-4.022, -0.014, 8.621], [-10.028, 3.462, 8.617], [-6.019, 3.477, 8.62], [-8.032, 0.0, 8.642], [-2.001, 3.51, 10.915], [-4.011, 0.004, 11.081], [0.012, 0.038, 11.08], [-5.973, 3.534, 11.09], [-8.04, 0.056, 11.133], [-2.014, 1.218, 11.865], [-5.993, 1.18, 12.064], [-0.102, 4.685, 12.038], [-8.012, -2.333, 12.09], [-3.916, 4.658, 12.06], [-1.955, 3.304, 13.948], [-8.25, 0.149, 14.172], [-5.649, 3.402, 14.193], [-1.429, -0.247, 14.322], [-5.065, -0.172, 14.443], [-8.506, 3.49, 14.415], [-3.469, 1.648, 16.322], [-0.116, 1.764, 16.363], [-3.398, 4.978, 16.376], [-0.133, 4.889, 16.481], [-6.945, -1.856, 16.502], [-6.798, 1.595, 16.578], [-8.484, 3.341, 18.679], [-5.066, -0.087, 18.6], [-1.785, 3.355, 18.676], [-8.464, -0.144, 18.755], [-5.102, 3.394, 18.671], [-1.781, -0.086, 18.64], [-6.758, 1.645, 20.902], [-3.445, 5.17, 20.909], [-0.092, 1.589, 20.905], [-0.116, 5.138, 20.907], [-6.767, -1.854, 20.892], [-3.454, 1.626, 20.901], [-8.496, 3.374, 23.167], [-5.072, -0.088, 23.186], [-1.772, 3.41, 23.1], [-8.468, -0.094, 23.08], [-5.096, 3.412, 23.094], [-1.754, -0.062, 23.174]]}}, {"contact_face": "(111)", "contact_strains_percent": [6.5, 6.5], "area_angstrom2": 41.8, "formula": "Ge49In16Y7", "electron_barrier_eV": 0.4, "hole_barrier_eV": 0.25, "interface_energy_J_per_m2": 0.34, "k_mesh": [4, 4, 1], "largest_force_eV_per_angstrom": 0.083, "relaxation_settled": true, "thickest_mixed_layer_angstrom": 0.2, "contact_atoms": 23, "contact_atoms_over_3.6_angstrom_from_the_semiconductors": 13, "structure_from_the_learned_potential": {"lattice_angstrom": [[0.0, 6.951, 0.0], [-6.02, -3.476, 0.0], [2.534, -1.349, 41.588]], "species": ["In", "In", "In", "Y", "Ge", "In", "In", "Y", "Ge", "Ge", "Ge", "Ge", "Ge", "Ge", "Ge", "Ge", "Ge", "Ge", "Ge", "Ge", "Ge", "Ge", "Ge", "Ge", "Ge", "Ge", "Ge", "Ge", "Ge", "Ge", "Ge", "Ge", "Ge", "Ge", "Ge", "Ge", "Ge", "Ge", "Ge", "Ge", "Ge", "Ge", "Ge", "Ge", "Ge", "Ge", "Ge", "Ge", "Ge", "Ge", "Ge", "Ge", "Ge", "Ge", "Ge", "Ge", "Y", "Y", "In", "In", "In", "In", "Y", "In", "In", "In", "Y", "In", "In", "In", "Y", "In"], "cartesian_positions_angstrom": [[-0.68, 5.294, -16.996], [-3.912, 3.437, -16.948], [-0.648, 1.709, -16.916], [-3.636, -0.056, -16.696], [-2.391, 5.09, -14.525], [-2.783, 2.161, -14.467], [-5.923, 0.063, -14.474], [-5.939, -3.399, -14.24], [-2.065, 5.728, -12.044], [-3.988, 2.286, -11.982], [-0.021, 2.345, -11.973], [-0.029, 6.923, -11.135], [-4.016, -0.022, -11.099], [-2.02, 3.467, -11.039], [-6.016, 3.474, -8.642], [-3.995, -0.004, -8.631], [-1.995, 3.479, -8.593], [-6.0, 1.155, -7.79], [-4.007, 4.636, -7.79], [-2.001, 1.158, -7.787], [-2.007, 1.158, -5.325], [-4.013, -2.317, -5.325], [0.0, 4.634, -5.325], [0.0, 2.317, -4.506], [-2.007, 5.793, -4.506], [-4.013, 2.317, -4.506], [0.0, 2.317, -2.048], [-2.007, -1.158, -2.048], [-4.013, 2.317, -2.048], [-4.013, 0.0, -1.229], [0.0, 6.951, -1.229], [-2.007, 3.476, -1.229], [-4.013, 0.0, 1.229], [0.0, 0.0, 1.229], [-2.007, 3.476, 1.229], [-2.007, 1.158, 2.048], [-4.013, 4.634, 2.048], [0.0, 4.634, 2.048], [-2.007, 1.158, 4.506], [-4.013, -2.317, 4.506], [0.0, 4.634, 4.506], [0.0, 2.317, 5.325], [-2.007, 5.793, 5.325], [-4.013, 2.317, 5.325], [-4.035, 2.321, 7.786], [-2.016, -1.141, 7.788], [-6.014, -1.168, 7.795], [-2.013, 3.479, 8.592], [-4.02, 0.013, 8.624], [-0.012, 6.944, 8.648], [-1.986, 3.484, 11.06], [-3.963, -0.002, 11.09], [-5.972, 3.437, 11.126], [-4.009, -2.301, 11.995], [-1.944, 1.153, 12.009], [-5.952, 1.099, 12.064], [-2.169, 3.711, 14.089], [-5.151, -1.429, 14.609], [-2.208, 0.307, 14.615], [-5.157, 2.042, 14.63], [-1.34, 2.143, 16.978], [-4.071, 3.787, 17.029], [-1.214, 5.59, 17.143], [-4.246, 0.386, 17.148], [-3.25, -1.378, 19.638], [-0.151, 0.477, 19.545], [-3.209, 2.109, 19.689], [-0.208, 3.828, 19.644], [-5.302, 2.126, 22.151], [-2.179, 3.924, 22.184], [-5.239, -1.375, 22.2], [-2.127, 0.275, 22.151]]}, "structure_relaxed_in_r2scan": {"lattice_angstrom": [[0.0, 6.951, 0.0], [-6.02, -3.476, 0.0], [2.517, -1.463, 41.533]], "species": ["In", "In", "In", "Y", "Ge", "In", "In", "Y", "Ge", "Ge", "Ge", "Ge", "Ge", "Ge", "Ge", "Ge", "Ge", "Ge", "Ge", "Ge", "Ge", "Ge", "Ge", "Ge", "Ge", "Ge", "Ge", "Ge", "Ge", "Ge", "Ge", "Ge", "Ge", "Ge", "Ge", "Ge", "Ge", "Ge", "Ge", "Ge", "Ge", "Ge", "Ge", "Ge", "Ge", "Ge", "Ge", "Ge", "Ge", "Ge", "Ge", "Ge", "Ge", "Ge", "Ge", "Ge", "Y", "Y", "In", "In", "In", "In", "Y", "In", "In", "In", "Y", "In", "In", "In", "Y", "In"], "cartesian_positions_angstrom": [[-0.724, 5.347, -16.947], [-3.949, 3.429, -16.956], [-0.618, 1.708, -16.915], [-3.698, -0.002, -16.682], [-2.461, 5.138, -14.45], [-2.816, 2.18, -14.451], [-5.982, 0.03, -14.445], [-5.945, -3.433, -14.208], [-2.058, 5.718, -11.992], [-3.97, 2.286, -11.966], [-0.028, 2.338, -11.953], [-0.004, 6.919, -11.109], [-4.014, -0.027, -11.091], [-2.001, 3.448, -11.007], [-6.016, 3.466, -8.614], [-3.998, -0.008, -8.628], [-1.994, 3.475, -8.574], [-5.992, 1.143, -7.79], [-3.996, 4.631, -7.791], [-1.997, 1.148, -7.79], [-2.007, 1.158, -5.325], [-4.013, -2.317, -5.325], [0.0, 4.634, -5.325], [0.0, 2.317, -4.506], [-2.007, 5.793, -4.506], [-4.013, 2.317, -4.506], [0.0, 2.317, -2.048], [-2.007, -1.158, -2.048], [-4.013, 2.317, -2.048], [-4.013, 0.0, -1.229], [0.0, 6.951, -1.229], [-2.007, 3.476, -1.229], [-4.013, 0.0, 1.229], [0.0, 0.0, 1.229], [-2.007, 3.476, 1.229], [-2.007, 1.158, 2.048], [-4.013, 4.634, 2.048], [0.0, 4.634, 2.048], [-2.007, 1.158, 4.506], [-4.013, -2.317, 4.506], [0.0, 4.634, 4.506], [0.0, 2.317, 5.325], [-2.007, 5.793, 5.325], [-4.013, 2.317, 5.325], [-4.041, 2.302, 7.788], [-2.025, -1.158, 7.789], [-6.029, -1.185, 7.799], [-2.015, 3.459, 8.582], [-4.025, -0.013, 8.611], [-0.012, 6.917, 8.635], [-2.014, 3.458, 11.046], [-4.011, -0.031, 11.071], [-6.013, 3.409, 11.106], [-4.034, -2.347, 11.989], [-1.992, 1.121, 11.963], [-5.978, 1.076, 12.06], [-2.187, 3.744, 14.093], [-5.084, -1.293, 14.581], [-2.113, 0.31, 14.563], [-5.129, 2.145, 14.624], [-1.296, 2.216, 16.967], [-4.079, 3.906, 17.029], [-1.197, 5.608, 17.153], [-4.182, 0.484, 17.1], [-3.248, -1.364, 19.628], [-0.168, 0.462, 19.528], [-3.187, 2.141, 19.679], [-0.137, 3.808, 19.598], [-5.327, 2.083, 22.116], [-2.154, 3.943, 22.138], [-5.238, -1.385, 22.197], [-2.109, 0.244, 22.111]]}}], "notes_on_the_results": {"notes": ["the chemical potentials given are in the middle of the range that the two crystals allow; the search could add or remove atoms at those, as if from a reservoir, and the interface energy includes what that gained; had the two crystals been their only source, with pure elements left over, the same cells would give about 0.8 J/m², or less if those elements reacted in turn"]}, "run_times": ["structure search with the learned potential PET-MAD, 2 runs (72 to 122 atoms): 455 to 500 s each on 16 vCPUs (AMD EPYC, Intel Xeon).", "r²SCAN relaxation in our DFT code, 2 runs (72 to 122 atoms): 34 to 113 s each on 16 vCPUs (AMD EPYC).", "r²SCAN single point in our DFT code (122 atoms): 811 s on 16 vCPUs (AMD EPYC).", "r²SCAN single point in our DFT code (72 atoms): 48 s on 16 vCPUs (AMD EPYC)."]}